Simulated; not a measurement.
{"formula": "Sr2AgIrO6", "space_group": "P-1", "property": "surface energy and band edges", "of": {"face": "(0 0 1)", "terminations": ["O, with O at 0.29 Å and AgIrO at 0.40 Å beneath it as cut", "Sr2O2, with O at 1.56 Å and AgIrO2 at 1.93 Å beneath it as cut"]}, "method": {"name": "r²SCAN on a slab, with HSE06 for the band edges that are marked so", "program": "dft", "known_error": "Magnets with a gap are untested, and on ten faces of other crystals ionisation energies were on average 0.8 eV too low in r²SCAN and 0.4 eV off in HSE06, and up to 1.7 and 1.1 too low."}, "notes": ["The slab was started in the crystal's magnetic order, and no other was tried at the face.", "The band edges are the crystal's own, and leave out the face's states in the gap, which either side may hold.", "The moments are sizes, for each element's outermost atoms, however deep those lie. Each is within a sphere whose radius is about 0.4 of its atom's shortest bond, so a change in that bond at the face changes the value by that alone.", "The cut breaks 17.0 Sr–O (2.46 to 3.02 Å), 2.8 Ag–O (2.15 Å) and 2.8 Ir–O (1.93 Å) bonds per nm², for the two new faces together.", "The slab's two sides differ, so its energy and stress are their means, and any pair of numbers is in the order of the terminations.", "The slab's atoms weren't shaken in DFT, so any distortion that orders the orbitals at the face may have been missed. In our tests with a U on six faces whose ions have a choice of orbitals, shaking lowered two surface energies, by 12 and 23%.", "The slab is bare and stoichiometric. A learned potential (PET-OMat) chose its cut and starting positions, from which r²SCAN relaxed it, with its middle held. A reconstruction may have been missed.", "The values leave out spin–orbit coupling.", "The remaining notes are on the crystal's structure and ground state.", "The magnetic orders were compared without spin–orbit coupling, which is strong on Ir, and can change which is lowest.", "r²SCAN can choose the wrong magnetic order, or give one to a crystal that really has none."], "caution": "Some of these results are doubtful; see the notes after them.", "values": {"mean_surface_energy_J_per_m2": 0.98, "ionisation_energy_eV": [6.11, 3.5], "electron_affinity_eV": [5.73, 3.12], "ionisation_energy_hse06_eV": [7.0, 4.23], "electron_affinity_hse06_eV": [5.6, 2.84], "empty_surface_states_below_conduction_bottom_eV": 0.15, "mean_tensile_surface_stress_averaged_over_directions_N_per_m": 0.6, "outer_atoms_move_out_from_slab_middle_A": [{"O": -0.63}, {"O": 0.05, "Sr": -0.22}], "moment_within_spheres_of_topmost_atoms_μB": [{"Ir": 0.01}, {"Ir": 1.06}], "their_moment_within_spheres_in_the_crystal_μB": [{"Ir": 1.0}, {"Ir": 1.0}]}, "structure": {"cell": {"a": 5.815, "b": 6.119, "c": 7.799, "alpha": 86.46, "beta": 87.59, "gamma": 82.81}, "sites": [["Ag", "2i", 0.2419, 0.2532, 0.2514], ["Sr", "2i", 0.2573, 0.7398, 0.4898], ["Sr", "2i", 0.2634, 0.7755, 0.0044], ["Ir", "2i", 0.2397, 0.2516, 0.7514], ["O", "2i", 0.0615, 0.5789, 0.2557], ["O", "2i", 0.0896, 0.0024, 0.6998], ["O", "2i", 0.1742, 0.187, 0.9926], ["O", "2i", 0.3077, 0.3206, 0.5107], ["O", "2i", 0.3982, 0.4931, 0.7992], ["O", "2i", 0.4655, 0.94, 0.2383]], "relaxed_in": "r²SCAN", "starting_structure": "a calculated one from the Alexandria database", "slab": {"atoms": 120, "thickness_A": 23.3, "surface_cell": {"a": 5.82, "b": 12.24, "gamma": 97.2}}}, "ground_state": {"method": "r²SCAN", "program": "dft", "energy_above_hull_meV_per_atom": 28, "magnetic_order": "antiferromagnetic", "kind_of_order_is_decided_in_this_method": false}, "notes_on_the_results": {"notes": ["Relaxing moves O atoms by up to 1.9 Å, so the values are of a face that has rearranged, and may no longer end as it was cut.", "The slab has a gap of at most 0.2 eV. That may be because its faces have states of their own or charge passes between them, but also because its d or f electrons have filled other orbitals than in the crystal, so all its values are doubtful.", "The remaining notes are on the crystal's structure and ground state.", "The crystal's relaxation began in space group R3 with 10 atoms in the primitive cell, and didn't keep that symmetry.", "The magnetic order is undecided, since the states that were compared may fill their orbitals differently.", "Against the structure on which the magnetic orders were first compared, the lowest one's relaxation strains the crystal by up to 9.5% and shifts atoms by up to 0.47 Å.", "Without a U, the gap in r²SCAN of a compound with moments on an open d shell can be several times too narrow."]}, "run_times": {"this_property": ["The learned potential PET-OMat, first guess at the structure, which DFT may not use (40 atoms): 10 s on 4 vCPUs (AMD EPYC).", "The learned potential PET-OMat, screening and relaxations of candidate slabs, 4 runs: from 2.8 min (at most 96 atoms, 1 face) to 15 min (at most 200 atoms, 11 faces) on 16 vCPUs, summing to 28 min.", "r²SCAN relaxation in a fixed cell, 9 runs (spin-polarised, cell with vacuum): from 46 s (40 atoms, 12 k-points, 8 steps) to 16 min (120 atoms, 21 k-points, 11 steps) on 16 vCPUs, summing to 59 min.", "r²SCAN single point, 16 runs (spin-polarised): from 21 s (40 atoms, 9 k-points, cell with vacuum) to 14 min (120 atoms, 15 k-points, cell with vacuum) on 16 vCPUs, summing to 61 min.", "r²SCAN single point, 2 runs (120 atoms, 50 k-points, spin-polarised, cell with vacuum): 7.6 to 17 min each on 32 vCPUs.", "r²SCAN single point with band energies, 5 runs (spin-polarised): from 26 s (40 atoms, 18 k-points, bands at 1 k-point) to 17 min (120 atoms, 12 k-points, bands at 17 k-points, cell with vacuum) on 16 vCPUs (Intel Xeon), summing to 40 min.", "r²SCAN single point with band energies (120 atoms, 50 k-points, bands at 22 k-points, spin-polarised, cell with vacuum): 11 min on 32 vCPUs (AMD EPYC).", "HSE06 single point with band energies (40 atoms, 18 k-points, bands at 5 k-points, spin-polarised): 1.7 min on 32 vCPUs (Intel Xeon).", "HSE06 single point, 3 runs (spin-polarised, cell with vacuum): from 2.3 min (40 atoms, 9 k-points) to 34 min (80 atoms, 6 k-points) on 16 vCPUs, summing to 48 min.", "Together these used 83 vCPU-hours.", "These runs were for 4 cuts of its faces together."]}}